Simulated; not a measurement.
{"series": "Exchange of hydroxide, oxide or water for Cl⁻, and a proton, to give Pt(IV) with 2 × chloride, at a net charge of q", "what_changes": "the net charge q, by protons", "about": "These values are gathered from the members' own records, and the series may have further members that aren't given here. A pair of members is compared in the methods that have both. The methods disagree on it if two put it in opposite orders, each by more than any stated margin, and it's otherwise too close to tell if one is within that margin. Signs are counted likewise. A percentage is null where the mean size is within the margin. Agreement between methods doesn't show that they're right.", "quantities": [{"quantity": "log₁₀ K of exchange, with 12 outer waters", "methods_and_checks": ["Single points in def2-TZVPD and SMD water, with any CCSD(T) in a local approximation (DLPNO) and near its basis limit, on B3LYP-D4's structures and vibrations of the lowest forms that a learned potential proposed, at 25 °C. Any CCSD(T) has ωB97M-V's outer waters. All methods share their arrangements, which scatter by about 6 kJ/mol a solute, so small differences between members may be chance. We found too few measured constants of this sort to check it. As a rough guide, this is the check of our binding constants. Against 553 binding constants that were measured, or follow from measured constants, ωB97M-V's values with 12 outer waters were 2.5 powers of ten off on average (50% of their mean size), with a mean error of +1.8."], "members": [{"member": "q = 0", "note": "[PtCl(OH)₃(H₂O)₂] + Cl⁻ + H⁺ ⇌ [PtCl₂(OH)₂(H₂O)₂] + H₂O.", "ωB97M-V": 2.6, "PBE0-D3(BJ)": 1.6, "r²SCAN-D4": 0.6, "CCSD(T)": 4.6}, {"member": "q = −2", "note": "[PtCl(OH)₅]²⁻ + Cl⁻ + H⁺ ⇌ [PtCl₂(OH)₄]²⁻ + H₂O.", "ωB97M-V": 5.5, "PBE0-D3(BJ)": 4.5, "r²SCAN-D4": 3.6, "CCSD(T)": 7.3}], "agreement": {"margin": 0.5, "all methods": {"on_each_member's_sign": {"agree": 2, "disagree": 0}, "on_each_pair's_order": {"agree": 1, "disagree": 0}}, "PBE0-D3(BJ) against ωB97M-V": {"on_each_member's_sign": {"agree": 2, "disagree": 0}, "on_each_pair's_order": {"agree": 1, "disagree": 0}, "mean_difference": -1.0, "mean_absolute_difference_as_percent_of_the_mean_size": 24.7, "mean_absolute_difference_in_changes_between_members_as_percent_of_their_mean_size": 0.0}, "r²SCAN-D4 against ωB97M-V": {"on_each_member's_sign": {"agree": 2, "disagree": 0}, "on_each_pair's_order": {"agree": 1, "disagree": 0}, "mean_difference": -1.95, "mean_absolute_difference_as_percent_of_the_mean_size": 48.1, "mean_absolute_difference_in_changes_between_members_as_percent_of_their_mean_size": 3.4}, "CCSD(T) against ωB97M-V": {"on_each_member's_sign": {"agree": 2, "disagree": 0}, "on_each_pair's_order": {"agree": 1, "disagree": 0}, "mean_difference": 1.9, "mean_absolute_difference_as_percent_of_the_mean_size": 46.9, "mean_absolute_difference_in_changes_between_members_as_percent_of_their_mean_size": 6.9}}}, {"quantity": "log₁₀ K of exchange, with no outer waters", "methods_and_checks": ["Single points in def2-TZVPD and SMD water, with any CCSD(T) in a local approximation (DLPNO) and near its basis limit, on B3LYP-D4's structures and vibrations of the lowest forms that a learned potential proposed, at 25 °C. Each species' form was chosen by ωB97M-V, allowing for outer waters, and so needn't be its lowest without them, or in another method. We found too few measured constants of this sort to check it. As a rough guide, this is the check of our binding constants. Against 553 binding constants that were measured, or follow from measured constants, ωB97M-V's values with no outer waters were 9.3 powers of ten off on average (185% of their mean size), with a mean error of +9.3."], "members": [{"member": "q = 0", "note": "[PtCl(OH)₃(H₂O)₂] + Cl⁻ + H⁺ ⇌ [PtCl₂(OH)₂(H₂O)₂] + H₂O.", "ωB97M-V": 11.0, "PBE0-D3(BJ)": 14.5, "r²SCAN-D4": 12.9, "LC-ωPBE-D3(BJ)": 14.1, "CCSD(T)": 14.7}, {"member": "q = −2", "note": "[PtCl(OH)₅]²⁻ + Cl⁻ + H⁺ ⇌ [PtCl₂(OH)₄]²⁻ + H₂O.", "ωB97M-V": 13.5, "PBE0-D3(BJ)": 16.8, "r²SCAN-D4": 15.5, "LC-ωPBE-D3(BJ)": 16.4, "CCSD(T)": 17.0}], "agreement": {"margin": 0.5, "all methods": {"on_each_member's_sign": {"agree": 2, "disagree": 0}, "on_each_pair's_order": {"agree": 1, "disagree": 0}}, "PBE0-D3(BJ) against ωB97M-V": {"on_each_member's_sign": {"agree": 2, "disagree": 0}, "on_each_pair's_order": {"agree": 1, "disagree": 0}, "mean_difference": 3.4, "mean_absolute_difference_as_percent_of_the_mean_size": 27.8, "mean_absolute_difference_in_changes_between_members_as_percent_of_their_mean_size": 8.0}, "r²SCAN-D4 against ωB97M-V": {"on_each_member's_sign": {"agree": 2, "disagree": 0}, "on_each_pair's_order": {"agree": 1, "disagree": 0}, "mean_difference": 1.95, "mean_absolute_difference_as_percent_of_the_mean_size": 15.9, "mean_absolute_difference_in_changes_between_members_as_percent_of_their_mean_size": 4.0}, "LC-ωPBE-D3(BJ) against ωB97M-V": {"on_each_member's_sign": {"agree": 2, "disagree": 0}, "on_each_pair's_order": {"agree": 1, "disagree": 0}, "mean_difference": 3.0, "mean_absolute_difference_as_percent_of_the_mean_size": 24.5, "mean_absolute_difference_in_changes_between_members_as_percent_of_their_mean_size": 8.0}, "CCSD(T) against ωB97M-V": {"on_each_member's_sign": {"agree": 2, "disagree": 0}, "on_each_pair's_order": {"agree": 1, "disagree": 0}, "mean_difference": 3.6, "mean_absolute_difference_as_percent_of_the_mean_size": 29.4, "mean_absolute_difference_in_changes_between_members_as_percent_of_their_mean_size": 8.0}}}, {"quantity": "the product's shortest bond from the centre to that ligand, in Å", "methods_and_checks": ["B3LYP-D4 in C-PCM water, with no outer waters. Each species' form was chosen by ωB97M-V, allowing for outer waters, and so needn't be its lowest without them, or in another method."], "members": [{"member": "q = 0", "note": "In [PtCl₂(OH)₂(H₂O)₂].", "B3LYP-D4": 2.351}, {"member": "q = −2", "note": "In [PtCl₂(OH)₄]²⁻.", "B3LYP-D4": 2.385}]}]}